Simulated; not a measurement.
{"formula": "CuAlP2S6", "space_group": "R3", "property": "large polarons", "method": {"name": "r²SCAN+rVV10, by Fröhlich's model and Feynman's solution of it, from the band masses, the Born charges and the vibrations at Γ, with the response to a field in r²SCAN", "program": "dft", "known_error": "In our tests on six simple semiconductors and halides, the electrons' coupling lay within 20% of the value that follows from measurements in five (listed by Devreese, arXiv:cond-mat/0004497) and was half of it in CuCl (whose measured phonon we took from memory), and holes, edges of d or f bands and compounds of Pb, Bi or Po weren't tested."}, "notes": ["Masses are in electron masses, at the polar phonons' energy from each band edge, and α is the Fröhlich coupling. The model leaves out short-range forces, which can trap a carrier whatever its α.", "Here k is in the reciprocal vectors of the cell that is given.", "The remaining notes are on the crystal's structure and ground state.", "r²SCAN+rVV10 puts Cu's and Ag's filled d levels too high, so such a compound's gap is typically 0.6 to 1.1 eV too narrow, and can close."], "caution": "Some of these results are doubtful; see the notes after them.", "structure": {"cell": {"a": 5.952, "c": 19.341}, "sites": [["Cu", "3a", 0, 0, 0], ["Al", "3a", 0, 0, 0.4106], ["P", "3a", 0, 0, 0.6802], ["P", "3a", 0, 0, 0.793], ["S", "9b", 0.0055, 0.3501, 0.1514], ["S", "9b", 0.0191, 0.6426, 0.9856]], "relaxed_in": "r²SCAN+rVV10", "starting_structure": "a calculated one, made by putting other elements into a structure from the Materials Project or the Crystallography Open Database and relaxing it with the learned potential PET-OMat"}, "values": {"electron_frohlich_coupling": 0.558, "electron_polaron_binding_meV": 22, "electron_polaron_mass_m_e": 0.38, "hole_frohlich_coupling": null, "hole_polaron_binding_meV": null, "hole_polaron_mass_m_e": null, "mean_longitudinal_polar_phonon_meV": 39}, "ground_state": {"method": "r²SCAN+rVV10", "program": "dft", "energy_above_hull_meV_per_atom": 3, "magnetic_order": "none"}, "notes_on_the_results": {"notes": ["ε∞ is 6.26 and ε₀ is 8.97, and 1/ε∞ − 1/ε₀, as a mean over directions, is 0.0463. The longitudinal polar modes that screen most lie between 19 and 73 meV. One mean stands for them only roughly.", "Electrons, at Γ: the conductivity mass is 0.34, and α uses ⟨√m⟩² = 0.40. Summed over the polar modes, α is 0.56, and with a mean phonon of 38 meV the length √(ħ/2mω) is 15.8 Å. The polaron is bound by 21.6 meV, and its mass is 0.38. With the band's anisotropy, the coupling is taken to add to the polaron's mass as α = 0.68 would in a round band. By direction and band, the masses run from about 0.24 to 1.6 or more, so one mass stands for them only roughly.", "Holes, at a point near k = (0.69, −0.35, 0.14): the conductivity mass is 1.2, and α uses ⟨√m⟩² = 1.6. Summed over the polar modes, α is 1.11, and with a mean phonon of 38 meV the length √(ħ/2mω) is 7.9 Å. The polaron is bound by 43.2 meV, and its mass is 1.6. With the band's anisotropy, the coupling is taken to add to the polaron's mass as α = 1.52 would in a round band. By direction and band, the masses run from about 0.67 to 14 or more, so one mass stands for them only roughly. None of these numbers for the holes counts as a value, since in r²SCAN+rVV10 another valley at a point near k = (0, 0, 0.38), or a flat stretch of the band, lies within 0.05 eV of their edge, and the model leaves that out."]}, "run_times": {"this_property": ["r²SCAN+rVV10 finite-difference Γ-point phonons with their ground state (10 atoms, 81 k-points): 3.0 min on 4 vCPUs (Intel Xeon 6975P-C).", "r²SCAN DFPT permittivity and Born charges with their ground state (10 atoms, 81 k-points, further k-points of its own for the field's response): 29 s on 4 vCPUs (Intel Xeon 6975P-C).", "r²SCAN+rVV10 single point with band energies, 2 runs (10 atoms, 4×4×4 k-mesh): 18 s (bands at 77 k-points) and 28 s (bands at 393 k-points) on 16 vCPUs.", "r²SCAN+rVV10 single point with band energies, 4 runs (10 atoms, 4×4×4 k-mesh): from 9 s (bands at 1 k-point) to 10 s (bands at 7 k-points) on 4 vCPUs (AMD EPYC), summing to 39 s.", "Together these used 29 vCPU-minutes."]}}